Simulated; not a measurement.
{"formula": "Cu2CdGeTe2S2", "space_group": "C2", "property": "point defect", "of": {"defect": "Mg on Cu's site"}, "method": {"name": "r²SCAN supercell at one k-point, searched from several starting structures in PBEsol, corrected for its size, and set against HSE06's band edges", "program": "VASP 6.6.1, with our DFT code for the band edges and the permittivity, and pydefect 0.10.1 for the correction"}, "notes": ["Only the nearest neighbours are listed, so longer bonds may be left out.", "The remaining notes are on the crystal's structure and ground state.", "r²SCAN puts Cu's and Ag's filled d levels too high, so such a compound's gap is typically 0.6 to 1.1 eV too narrow, and can close."], "caution": "Some of these results are doubtful; see the notes after them.", "values": {"host_band_gap_eV": 1.04, "stable_charges": [1, 0], "transition_levels": [{"charges": "+1/0", "above_valence_band_eV": 1.03, "below_conduction_band_eV": 0.01, "kind": "shallow donor"}], "formation_energy_with_fermi_level_at_valence_band_top_eV": {"+1": 0.3, "0": 1.34, "-1": 2.89}, "formation_energy_with_fermi_level_in_mid_gap_eV": 0.82, "growth_for_these_energies": {"favours_the_defect": "most", "chemical_potentials_from_elements_at_0_K_eV": {"Mg": -2.66, "Cu": -0.19}, "in_equilibrium_with": ["the phases into which the crystal would decompose, in its place", "elemental Ge", "solid GeTe from Alexandria", "solid Cu₅Ge₂S₇ (structure by analogy)", "solid Cu₅Ge₂Te₇ (structure by analogy)", "solid Mg₂GeS₄ from the Materials Project"]}}, "structure": {"cell": {"a": 12.505, "b": 5.831, "c": 5.839, "beta": 116.08}, "sites": [["Cu", "4c", 0.2502, 0, 0.3031], ["Cd", "2a", 0, 0.479, 0], ["Ge", "2b", 0, 0.0397, 0.5], ["Te", "4c", 0.142, 0.7794, 0.8721], ["S", "4c", 0.1306, 0.2427, 0.3984]], "relaxed_in": "r²SCAN", "starting_structure": "a calculated one from the Open Quantum Materials Database"}, "ground_state": {"method": "r²SCAN", "program": "our DFT code", "energy_above_hull_meV_per_atom": 41, "magnetic_order": "none"}, "notes_on_the_results": {"notes": ["Charges from +1 to −1 were calculated, in a supercell of 48 atoms whose images lie 10.8 Å apart. There, at one mean-value k-point, away from Γ, VASP relaxed eleven defect structures with PBEsol, and then, with r²SCAN, the best at each charge that the defect held. A relaxation stops, often at its first step in the second functional, once it is predicted to gain under 4 meV more in the first or 8 meV in the second, and that gain is counted. One that runs out of steps may have up to 50 meV left. The size correction (after Kumagai and Oba) uses a static permittivity of 12.1 to 13.6 by axis, from our DFT code's perturbation theory with r²SCAN. That functional gives this crystal a direct gap of only 0.41 eV, so the permittivity is a rough one, from a coarse k-mesh that avoids the points of high symmetry.", "Aligned by the mean electrostatic potential, HSE06's valence-band top lies 0.51 eV below r²SCAN's, and its conduction-band bottom 0.12 eV above r²SCAN's, whose gap is 0.41 eV with the supercell's settings. These values leave out spin–orbit coupling, which narrows the ground state's gap by 0.05 eV. Unless it is said below, a deep level stays put while those edges move, so its depth changes by that edge's shift.", "The level (+1/0) is shallow: no deeper state of its electron was found by a search that began in PBEsol, and a hydrogen-like model with a calculated band mass of 0.12 free-electron masses binds it by under 0.01 eV. No negative state was found to be stable in the gap (though the crossing (+1/−1) lies only 0.25 eV inside the conduction band).", "At a charge of +1, it has 2 S at 2.43 Å and 2 Te at 2.74 Å, where Cu had 2 S at 2.29 Å and 2 Te at 2.60 Å.", "At a charge of −1 it or the atoms near it can rearrange, but the best such structure that was found misses being stable by 0.51 eV where it comes nearest: it has 2 S at 2.45 Å and 2 Te at 2.73 to 2.81 Å, where Cu had 2 S at 2.29 Å and 2 Te at 2.60 Å.", "These energies put the crystal 41 meV per atom above its competing phases of other formulas, so it is taken as level with them, which narrows the chemical potentials' range or fixes them."], "on_the_method": {"known_error": "Twenty donors' levels were 0.15 eV from measured ones on average, but the seven deeper than 0.1 eV were 0.4 off and the worst 1.4; formation energies were 0.5 eV off for Schottky and Frenkel pairs, nearly all in halides, and a like calculation of neutral oxygen vacancies was 0.8 eV off."}}, "run_times": {"this_property": ["Our DFT code, r²SCAN single point (8 atoms, 48 k-points): 9 s on 4 vCPUs (AMD EPYC).", "Our DFT code, HSE06 single point with band energies (8 atoms, 75 k-points, bands at 1 k-point): 76 s on 16 vCPUs (AMD EPYC).", "Our DFT code, r²SCAN single point with band energies (8 atoms, 5×5×5 k-mesh, bands at 4 k-points): 16 s on 4 vCPUs (AMD EPYC).", "Our DFT code, r²SCAN DFPT permittivity and Born charges with their ground state (8 atoms, 48 k-points): 2.9 min on 16 vCPUs (AMD EPYC).", "Our DFT code, r²SCAN DFPT Γ-point phonons with their ground state (8 atoms, 48 k-points): 14 min on 16 vCPUs (AMD EPYC).", "pydefect, finite-size charge corrections, 13 runs: 2 to 3 s each on 4 vCPUs (AMD EPYC), summing to 34 s.", "Its runs, timed or not, include those on the perfect crystal, and any on an element, but not those behind its hull of competing phases."]}}